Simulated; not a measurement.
{"formula": "Zr2ON2", "space_group": "P1", "property": "Pockels effect", "method": {"name": "r²SCAN perturbation theory for χ⁽²⁾, the Raman tensors, the Born charges and the vibrations at Γ, in a clamped cell at 0 K and at low optical frequency", "program": "The DFT code, with our own scripts for combining those by Veithen, Gonze and Ghosez's formula", "known_error": "In our tests on ten bulk crystals with gaps over 1.5 eV in r²SCAN, a main entry was typically 16% from the measured one and 0.6 to 1.3 times it, but three or four times off against films of AlN and GaN, and other entries were rougher."}, "notes": ["r is in Voigt's notation, with x along a and y in the plane of a and b. Symmetry gives the entries that aren't listed, and all change sign in the inverted crystal.", "Each largest value is over all polarisations of the light and directions of the field. The field's sense, which isn't given, is the one that makes r positive, and its parts' signs follow that.", "A field E changes the refractive index n by −n³rE/2.", "The electrons' and the ions' parts are given for the six largest entries only.", "The remaining notes are on the crystal's structure and ground state.", "The gap in r²SCAN is typically 20 to 30% too narrow, by our tests."], "structure": {"cell": {"a": 8.772, "b": 8.777, "c": 8.796, "alpha": 109.43, "beta": 109.42, "gamma": 109.43}, "sites": [["Zr", "1a", 0, 0, 0], ["Zr", "1a", 0.0034, 0.5009, 0.4927], ["Zr", "1a", 0.0417, 0.7843, 0.3204], ["Zr", "1a", 0.2204, 0.7494, 0.0427], ["Zr", "1a", 0.2468, 0.0384, 0.7793], ["Zr", "1a", 0.255, 0.5306, 0.274], ["Zr", "1a", 0.2833, 0.3145, 0.5337], ["Zr", "1a", 0.4686, 0.2919, 0.2493], ["Zr", "1a", 0.5011, 0.0689, 0.5691], ["Zr", "1a", 0.5083, 0.5642, 0.0707], ["Zr", "1a", 0.5472, 0.7828, 0.8189], ["Zr", "1a", 0.7258, 0.2554, 0.0321], ["Zr", "1a", 0.7561, 0.5425, 0.7958], ["Zr", "1a", 0.7682, 0.0334, 0.2855], ["Zr", "1a", 0.7939, 0.8163, 0.5347], ["Zr", "1a", 0.9738, 0.2852, 0.7532], ["O", "1a", 0.2691, 0.9977, 0.0209], ["O", "1a", 0.2881, 0.5862, 0.5601], ["O", "1a", 0.4779, 0.9811, 0.7651], ["O", "1a", 0.4828, 0.814, 0.0487], ["O", "1a", 0.5336, 0.2929, 0.51], ["O", "1a", 0.7093, 0.0237, 0.5082], ["O", "1a", 0.7205, 0.2746, 0.3046], ["O", "1a", 0.9924, 0.5461, 0.7497], ["N", "1a", 0.0186, 0.7618, 0.5628], ["N", "1a", 0.0258, 0.2645, 0.5219], ["N", "1a", 0.0286, 0.0806, 0.7959], ["N", "1a", 0.2144, 0.2612, 0.255], ["N", "1a", 0.222, 0.4937, 0.0114], ["N", "1a", 0.2513, 0.0718, 0.5507], ["N", "1a", 0.3071, 0.8094, 0.3191], ["N", "1a", 0.4964, 0.303, 0.0142], ["N", "1a", 0.5145, 0.5245, 0.8152], ["N", "1a", 0.528, 0.5654, 0.3303], ["N", "1a", 0.7394, 0.7598, 0.7379], ["N", "1a", 0.7636, 0.3014, 0.8239], ["N", "1a", 0.7889, 0.7995, 0.2727], ["N", "1a", 0.7944, 0.0447, 0.0563], ["N", "1a", 0.9824, 0.4986, 0.2432], ["N", "1a", 0.984, 0.7709, 0.0531]], "relaxed_in": "r²SCAN", "starting_structure": "a calculated one from the Materials Project"}, "values": {"largest_r_pm_per_V": 3.6, "largest_n3r_pm_per_V": 67.9, "largest_n3r_over_the_permittivity_along_the_field_pm_per_V": 2.39, "of_the_largest_r": {"light_polarised": "along b", "field": "at θ = 88° from z and φ = −77° from x", "electrons_part_pm_per_V": 1.43, "ions_part_pm_per_V": 2.16, "clamped_permittivity_along_the_field": 28.6, "vibrations_that_give_most": [{"frequency_cm-1": 424, "part_pm_per_V": 0.34, "kinetic_energy": "70% on N and 23% on O"}]}, "r_pm_per_V": {"r22": 2.97, "r11": 2.88, "r32": -2.27, "r43": -2.14, "r31": -1.61, "r53": -1.41, "r62": -1.34, "r21": -1.26, "r52": -0.29, "r33": -0.24, "r23": -0.24, "r12": 0.18, "r51": -0.15, "r63": -0.13, "r41": -0.12, "r13": -0.08, "r42": -0.08, "r61": -0.04}, "electrons_parts_pm_per_V": {"r22": 1.12, "r11": 1.26, "r32": -0.95, "r43": -0.93, "r31": -0.7, "r53": -0.69}, "ions_parts_pm_per_V": {"r22": 1.85, "r11": 1.61, "r32": -1.33, "r43": -1.22, "r31": -0.92, "r53": -0.72}, "refractive_indices_for_light_polarised": {"at θ = 47° from z and φ = −38° from x": 2.632, "at θ = 56° from z and φ = −166° from x": 2.648, "at θ = 62° from z and φ = 82° from x": 2.677}}, "ground_state": {"method": "r²SCAN", "program": "dft", "energy_above_hull_meV_per_atom": 0, "magnetic_order": "none"}, "notes_on_the_results": {"notes": ["The electrons' response keeps r²SCAN's own gap, which is about 2.1 eV on its k-mesh, though a mesh can miss the band edges. The cell is clamped, as above its acoustic resonances, so the part that a piezoelectric strain adds is left out.", "The product n³r is largest for about the same light and field as r.", "The ratio of n³r to the clamped permittivity along the field is largest for about the same light and field as n³r. That permittivity is 28.3."]}, "run_times": {"this_property": ["r²SCAN DFPT Raman tensors and χ⁽²⁾ with their ground state (40 atoms, 3×3×3 k-mesh, further k-points of its own for the field's response): 15 min on 16 vCPUs (Intel Xeon).", "r²SCAN DFPT Γ-point phonons, permittivity and Born charges with their ground state (40 atoms, 3×3×3 k-mesh, further k-points of its own for the field's response): 11 min on 16 vCPUs (Intel Xeon).", "Together these used 6.8 vCPU-hours."]}}